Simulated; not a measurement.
{"formula": "Ni2FePdO6", "space_group": "R3", "property": "orbital make-up of the electronic states", "method": {"name": "r²SCAN+U (U = 2.4 eV on Ni and 2.5 eV on Fe), with Löwdin's projections of the states", "program": "our DFT code", "known_error": "In our tests on eleven compounds of Cr to Ni, VASP's U, which acts on other orbitals than our DFT code's, gave the d states 1 to 9 points more of the valence edge, in one made the lowest empty state another band's, and moved the d states' centre up by up to 0.4 eV and the anion's p down by up to 0.6 in the five where those were compared, while another choice of orbitals often changes a share by 10 to 60% of itself."}, "notes": ["Our DFT code projects the states on free atoms' orbitals, made orthogonal by Löwdin's method, and our own script averages over energy, so counts and shares are approximate.", "A shell's centre is the mean energy of the middle 80% of its filled states, over all its element's atoms, and its marks are the means around their 10% and 90% points. Its count includes its share of the bonds, so a formally empty shell has one too.", "What a shell has below the lowest energy that is counted, as in the 2s bands of N, O and F, is left out, so its count can be short.", "Energies are from the Fermi level, and states are counted down to −12 eV. A shell may have gaps between its marks, so its centre is a mean and needn't be a level. Weight in a distant band can pull a mark far out, and the centre too.", "The U lowers the filled states of the shell that it acts on and raises the empty ones, so these figures depend on its size.", "Densities of states are of both spins, and are converged to about 5%, except beside narrow peaks and in dips. Those at the Fermi level are averaged over about 0.1 eV, so beside a steep edge they take in its tail.", "The rest of the states lies in shells that aren't named, such as most elements' outer s, or in no orbital, as between the atoms. Most metals' empty p shells aren't projected on, so their neighbours' counts and shares take in part of that weight.", "The remaining notes are on the crystal's structure and ground state.", "r²SCAN+U can choose the wrong magnetic order, or give one to a crystal that really has none."], "caution": "The crystal's structure or ground state is in some doubt; see the notes after the results.", "values": {"filled_shells": {"Ni 3d": {"electrons_per_atom": 8.1, "centre_eV": -3.05, "lower_mark_eV": -5.7, "upper_mark_eV": -1.1}, "Fe 3d": {"electrons_per_atom": 5.7, "centre_eV": -5.74, "lower_mark_eV": -7.2, "upper_mark_eV": -1.7}, "Pd 4d": {"electrons_per_atom": 7.9, "centre_eV": -4.08, "lower_mark_eV": -6.6, "upper_mark_eV": -1.1}, "O 2p": {"electrons_per_atom": 5.0, "centre_eV": -3.47, "lower_mark_eV": -6.5, "upper_mark_eV": -0.8}}, "states_at_the_fermi_level_per_eV_per_atom": 0.21, "mean_states_per_eV_per_atom_in_ranges_from_the_fermi_level": {"−1.5 to 0 eV": 0.7, "−0.3 to 0 eV": 0.37, "0 to 0.3 eV": 0.33, "0 to 1.5 eV": 0.066}, "shares_at_the_fermi_level_percent": {"O 2p": 63, "Ni 3d": 19, "Pd 4d": 11, "Fe 3d": 3, "the rest": 3}, "states_at_the_fermi_level_per_eV_per_atom_of_its_element": {"Ni 3d": 0.2, "Fe 3d": 0.069, "Pd 4d": 0.23, "O 2p": 0.22}}, "structure": {"cell": {"a": 5.042, "c": 13.654}, "sites": [["Ni", "3a", 0, 0, 0], ["Ni", "3a", 0, 0, 0.2986], ["Fe", "3a", 0, 0, 0.5023], ["Pd", "3a", 0, 0, 0.8018], ["O", "9b", 0.003, 0.305, 0.3977], ["O", "9b", 0.0286, 0.6658, 0.5649]], "relaxed_in": "r²SCAN+U (U = 2.4 eV on Ni and 2.5 eV on Fe)", "starting_structure": "a calculated one, made by putting other elements into a structure from the Materials Project or the Crystallography Open Database and relaxing it with the learned potential PET-OMat"}, "ground_state": {"method": "r²SCAN+U", "program": "our DFT code", "energy_above_hull_meV_per_atom": 55, "magnetic_order": "ferrimagnetic", "kind_of_order_is_decided_in_this_method": false}, "notes_on_the_results": {"notes": ["Within 1.5 eV of the Fermi level the density of states, per eV and atom and averaged over about 0.1 eV, is highest (1.10) at the lower end of that range. Unaveraged, it is under 0.002, as in a gap or a very light band, from about +0.32 to +1.57 eV.", "The remaining notes are on the crystal's structure and ground state.", "The magnetic order is undecided, since the lowest states are too close to rank with confidence.", "Against the structure on which the magnetic orders were first compared, the lowest one's relaxation shifts atoms by up to 0.08 Å.", "The Fe ions lie on a symmetry axis and, by a rough count from the net moment, may have their d level partly filled, and no run started from a Jahn–Teller distortion that alternates from ion to ion. So r²SCAN+U could have missed a gap that needs such a distortion, or an order of the orbitals or charges.", "The electrons with a U may settle in several states, and this is the lowest that a search found in this cell.", "The crystal comes out as a metal with its U, which suits insulators: a U favours moments, and an order of charges or orbitals that would open a gap can be missed."]}, "run_times": {"this_property": ["Our DFT code, r²SCAN+U single point with density of states (10 atoms, 9×9×9 k-mesh, 16×16×16 k-mesh for the density of states, spin-polarised): 2.0 min on 16 vCPUs (AMD EPYC)."]}}